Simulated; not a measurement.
{"formula": "RaY2CoO5", "space_group": "Immm", "property": "magnetic ground state among collinear orders", "method": {"name": "r²SCAN+U (U = 2.3 eV on Co)", "program": "dft", "known_error": "On oxides and halides with a U in our tests, it told rightly whether a magnet has a net moment or is an antiferromagnet in 158 of 184, missed measured ordered moments by 0.3 μB on average, and gave an order to 10 of 11 that really have none."}, "notes": ["The moments are spins alone, and a site's is that within a sphere whose radius is about 0.4 of its atom's shortest bond.", "A label such as O2 counts that element's sites, in the structure's order.", "The values with spin–orbit coupling rest on a further run, with no atom moved and the spins started along c. All the others leave it out.", "Nearly all the compounds of Ra from which the hull is built are copies of like elements' compounds, so a missing competing phase is likelier than usual.", "In our tests on oxides, the gap in r²SCAN with a U missed measured ones by 0.5 eV on average, and was about as often too wide as too narrow."], "caution": "Some of these results are doubtful; see the notes after them.", "values": {"magnetic_order": "antiferromagnetic", "kind_of_order_is_decided_in_this_method": true, "net_moment_μB_per_formula_unit": 0.0, "site_moments_μB": {"Co": [2.45, -2.45], "O2": [0.04, -0.04]}, "with_spin_orbit": {"sizes_of_spin_moments_μB": {"Co": 2.45}}, "without_it_on_the_same_k_points": {"sizes_of_spin_moments_μB": {"Co": 2.45}}, "list_of_orders": [{"order": "the ground state's order (spins opposed in all of the Co–Co pairs at 3.78 Å, none at 5.84 Å and half at 6.73 Å)", "energy_meV_per_magnetic_atom": -54}, {"order": "spins opposed in all of the Co–Co pairs at 3.78 Å, all at 5.84 Å and half at 6.73 Å", "energy_meV_per_magnetic_atom": -54}, {"order": "spins opposed in none of the Co–Co pairs at 3.78 Å, none at 5.84 Å and all at 6.73 Å", "energy_meV_per_magnetic_atom": -0.6}, {"order": "spins opposed in none of the Co–Co pairs at 3.78 Å, all at 5.84 Å and half at 6.73 Å", "energy_meV_per_magnetic_atom": -0.2}, {"order": "parallel spins", "energy_meV_per_magnetic_atom": 0}]}, "structure": {"cell": {"a": 3.778, "b": 5.839, "c": 11.525}, "sites": [["Ra", "2a", 0, 0, 0], ["Y", "4j", 0.5, 0, 0.2959], ["Co", "2c", 0.5, 0.5, 0], ["O", "2d", 0.5, 0, 0.5], ["O", "8l", 0, 0.2384, 0.3477]], "relaxed_in": "r²SCAN+U (U = 2.3 eV on Co)", "starting_structure": "a guess, made by putting other elements into another crystal's structure, with its cell estimated from like compounds, by learned potentials and a fit to DFT's volumes"}, "ground_state": {"method": "r²SCAN+U", "program": "dft", "energy_above_hull_meV_per_atom": 0}, "notes_on_the_results": {"notes": ["By their coarse meshes of k-points, the list's energies can be several meV off.", "Spins are opposed in all of the Co–Co pairs at 3.78 Å. The spins form alternating (101) layers, 3.6 Å apart. The pairs that O bridges at over 140° are Co–O–Co at 3.78 Å (180°), all opposed.", "This is the lowest state found from six collinear starts. The list's distances and energies, per Co, are from rougher runs with fewer k-points, on the structure relaxed from parallel spins. With the two compared states relaxed and with the full k-points, this state lies 54 meV per Co below parallel spins. The list leaves out the state without moments, which lies at +1955.", "The electrons with a U may settle in several states, and this is the lowest that a search found in this cell."]}}